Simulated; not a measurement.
{"material": "amorphous Si₀.₅Y₀.₅O₁.₂₇N₀.₃₂ on GaN", "family": "amorphous insulators on GaN and silicon carbide", "design": {"channel": "GaN", "host": "Y", "guest": "Si", "share": 0.5, "nitrogen": 0.2}, "what": "band alignment of amorphous Si₀.₅Y₀.₅O₁.₂₇N₀.₃₂ on GaN(0001)", "method": "The line-up is the mean of 10 stacks in r²SCAN, and the insulator's edges are the median of 6 vibrating cells in dielectric-dependent PBE0. All were quenched with the learned potential PET-MAD. The channel's edges are HSE06's, with spin–orbit coupling. The code is our DFT code, but for the channel's lattice and spin–orbit shift and the permittivity, which are VASP's. The interfaces are abrupt, with no interlayer. A stack has a gap if r²SCAN gives it over 0.3 eV at its one k-point. The others are averaged in, and the barriers are unsound if they are the majority. The optical permittivity is from r²SCAN in VASP.", "check_against_measurements": {"summary": "Barriers for holes were compared with 18 photoemission values from three groups, mostly of simple oxides on GaN. A change of insulator within one group's values was 0.63 eV off, against 1.03 eV for predicting no change, but among the metal oxides alone it was hardly better than predicting no change. Barriers for electrons failed the same check (1.6 eV off, no better than no change), and oxynitrides, the interface's own dipole and the other properties are unchecked.", "properties": {"barrier for holes": {"bar": "missed, with an error in a change of 0.63 eV, where 0.5 was allowed and predicting no change gives 1.03", "least_change_taken_as_resolved": "0.65 eV"}}, "failed": {"barrier for electrons": "an error in a change of 1.63 eV, against a bar of 0.50 and 1.60 for predicting no change"}}, "known_limit": "Against 12 measured cases on GaN and SiC, ten of this method's conduction edges were within about 0.8 eV, as often high as low. MgO's was about 3 eV too low, and that of an oxide of Al and Ti 1.5 eV too high. So a change in the barrier for electrons between insulators was no better than predicting none.", "caveats": ["By our own rule, a cell is partly crystallised if its cations' strongest Bragg peak is over half a perfect crystal's. Glassy ones have 0.15 to 0.4 of it, and some lie between.", "The hybrid's gaps of these glasses can miss those of real films by about 2 eV either way. Silica's is 9.9 eV against a measured 8.9 (Afanas'ev and Stesmans, 2000), and MgO's barriers on GaN are 2.3 eV for holes and 0.1 for electrons, against a measured 1.2 and 2.8 (Supardan and colleagues, 2019)."], "against_photoemission": "This very pair wasn't compared. In the check's SiO₂ on GaN, the barrier for holes is within 0.1 eV of the median of 2 series of measurements (whose values span 1.2 eV). Nitrogen moves the valence edge, and this design may miss by another amount.", "percent_of_stacks_with_a_gap": 100.0, "channel_gap_ev": 3.154, "values": {"electron_barrier_ev": 2.202, "hole_barrier_ev": 0.386, "insulator_gap_ev": 5.742, "density_g_cm3": 3.876, "optical_permittivity": 3.309}, "standard_errors_of_sampling": {"electron_barrier_ev": 0.093, "hole_barrier_ev": 0.143, "insulator_gap_ev": 0.145, "density_g_cm3": 0.018, "optical_permittivity": 0.014}, "partly_crystallised_but_counted_with_the_rest": {"stacks": "0 of 10", "cells_of_the_glass": "0 of 6"}, "definitions": "The barrier for holes is the channel's valence edge less the insulator's, and that for electrons is the insulator's conduction edge less the channel's. By our own rule, the glass's valence edge passes over one filled level for every 20 anions, which in oxides usually puts it 0.2 to 0.7 eV under the highest, and with nitrogen can put it further. Its conduction edge passes over up to as many empty levels that are spread over fewer than ten atoms.", "run_times": ["r²SCAN and HSE06 on the channel's crystal in our DFT code (4 atoms): 11 s on 16 vCPUs (Intel Xeon).", "melt, quench and vibrations of the glass with PET-MAD, 6 runs (109 atoms): 2,587 to 2,685 s each on 4 vCPUs (AMD EPYC).", "r²SCAN relaxation of the glass in our DFT code, 6 runs (109 atoms): 189 to 656 s each on 16 vCPUs (AMD EPYC, Intel Xeon).", "levels of the glass in our DFT code, once with HSE06 and twice with dielectric-dependent PBE0, 6 runs (109 atoms): 185 to 458 s each on 16 vCPUs (AMD EPYC, Intel Xeon).", "melt and quench of the insulator on the channel with PET-MAD, 10 runs (290 atoms): 515 to 1,309 s each on 16 vCPUs (AMD EPYC, Intel Xeon).", "r²SCAN relaxation of the stack in our DFT code, 10 runs (380 atoms): 446 to 1,034 s each on 16 vCPUs (Intel Xeon)."]}